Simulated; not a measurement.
{"formula": "PrCr2B6", "space_group": "Immm", "property": "magnetic moments under pressure", "method": {"name": "r²SCAN, from cells of slightly less and more volume with the shape and atoms relaxed, at 0 K", "program": "our DFT code", "known_error": "In our tests of r²SCAN on three strongly magnetic metals, the net moment's fall with pressure was within 12% of the measured one in two of them, but three times too small in YFe₂, and in 29 crystals whose d ln m/d ln V was 1 or more, another meta-GGA found no magnetic order in half, and typically differed by a factor of two in the rest; none of those tests used our PAW files with 4f in the core."}, "notes": ["The remaining notes are on the crystal's structure and ground state.", "Pr is calculated as trivalent, with its 4f electrons held in the core, so their moment and levels are left out. Its PAW file is pslibrary's, regenerated with an added f projector that was set by agreement with VASP.", "r²SCAN puts the magnetic metals Cr, Fe and Co too low in energy beside many of their compounds, so one that has been made can seem unstable, most of all where that element is among its competing phases.", "r²SCAN can give a metal moments that are too large, or that the real one lacks, and can choose the wrong order."], "structure": {"cell": {"a": 3.126, "b": 6.643, "c": 8.335}, "sites": [["Pr", "2a", 0, 0, 0], ["Cr", "4j", 0.5, 0, 0.3453], ["B", "4h", 0, 0.1374, 0.5], ["B", "8l", 0, 0.2337, 0.3022]], "relaxed_in": "r²SCAN", "starting_structure": "a calculated one from the Materials Project"}, "values": {"log_moment_slope_with_log_volume": 4.7, "hydrostatic_bulk_modulus_GPa": 198}, "ground_state": {"method": "r²SCAN", "program": "our DFT code", "energy_above_hull_meV_per_atom": 27, "magnetic_order_without_4f_moments": "antiferromagnetic"}, "notes_on_the_results": {"notes": ["With 2% less and more volume (steps of 0.02 in ln V), and the shape and atoms relaxed, in the same magnetic order, the pressure changes by +4.13 and −3.79 GPa, which is a bulk modulus of 198 GPa. Each 1% of volume changes a by 0.37%, b by 0.38% and c by 0.25%.", "The integral of the spin density's size, which is 0.35 μB per atom, changes by −9.65% when squeezed and by +9.13% when stretched, so d ln m/d ln V is 4.70."]}, "run_times": {"this_property": ["Our DFT code, r²SCAN relaxation in a fixed cell, 7 runs (18 atoms, 504 k-points, spin-polarised): from 61 s (2 steps) to 2.8 min (4 steps) on 16 vCPUs (Intel Xeon), summing to 11 min."]}}